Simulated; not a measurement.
{"formula": "NaCaSiO3(OH)", "space_group": "P2_1", "property": "Pockels effect", "method": {"name": "r²SCAN perturbation theory for χ⁽²⁾, the Raman tensors, the Born charges and the vibrations at Γ, in a clamped cell at 0 K and at low optical frequency", "program": "The DFT code, with our own scripts for combining those by Veithen, Gonze and Ghosez's formula", "known_error": "The error of these figures isn't known, since our tests against measurement counted no such run."}, "notes": ["The groups that contain hydrogen are held in one orientation here. In a real crystal such groups often turn or are disordered, which can average their share of the effect away.", "A direction in square brackets is a lattice vector's.", "The remaining notes are on the crystal's structure and ground state.", "The gap in r²SCAN is typically 20 to 30% too narrow, by our tests."], "caution": "Some of these results are doubtful; see the notes after them.", "values": {"largest_r_pm_per_V": null, "largest_n3r_pm_per_V": null, "largest_n3r_over_the_permittivity_along_the_field_pm_per_V": null}, "structure": {"cell": {"a": 5.4, "b": 7.033, "c": 5.453, "beta": 116.46}, "sites": [["Na", "2a", 0.1376, 0, 0.2572], ["Ca", "2a", 0.504, 0.2516, -0.007], ["H", "2a", 0.4603, 0.268, 0.4639], ["Si", "2a", 0.1566, 0.5116, 0.3737], ["O", "2a", 0.1755, 0.0024, 0.802], ["O", "2a", 0.2651, 0.5047, 0.7032], ["O", "2a", 0.2885, 0.6928, 0.2884], ["O", "2a", 0.2888, 0.315, 0.2948]], "relaxed_in": "r²SCAN", "starting_structure": "a measured one from the Crystallography Open Database"}, "ground_state": {"method": "r²SCAN", "program": "dft", "energy_above_hull_meV_per_atom": 0, "magnetic_order": "none"}, "notes_on_the_results": {"notes": ["This run failed a check, so its figures are only in these notes, as calculated, and aren't given as values. Most of the result comes from the ions, and a proton lies in a short hydrogen bond. Harmonic vibrations describe such a bond poorly, since they leave out the proton's zero-point motion and tunnelling.", "The electrons' response keeps r²SCAN's own gap, which is about 5.2 eV on its k-mesh, though a mesh can miss the band edges. The cell is clamped, as above its acoustic resonances, so the part that a piezoelectric strain adds is left out.", "r in pm/V, with its electrons' and its ions' parts in brackets, and x along a, y along b and z normal to both: r₄₃ = +0.72 (+0.18, +0.54), r₃₂ = +0.56 (+0.17, +0.39), r₅₂ = +0.35 (+0.04, +0.30), r₆₁ = +0.32 (+0.14, +0.18), r₁₂ = +0.24 (+0.14, +0.10), r₂₂ = −0.19 (−0.08, −0.11), and the other independent entries are smaller.", "The largest coefficient for any polarisation of the light and direction of the field is 0.86 pm/V, for light polarised at θ = 42° from z and φ = 56° from x, and a field at θ = 40° from z and φ = 61° from x. The clamped permittivity along that field is 10.3.", "Of that coefficient, taken as positive, the electrons give +0.22 pm/V and the ions +0.63. The ions' largest parts come from the vibrations at 2546 cm⁻¹ (+0.20 pm/V, with its kinetic energy 92% on H), 466 cm⁻¹ (+0.20 pm/V, with 70% on O and 26% on Si) and 863 cm⁻¹ (+0.19 pm/V, with 89% on O and 11% on Si).", "The electrons' refractive index n at low frequency is 1.605 for light polarised at θ = 57° from z and φ = 180° from x; 1.615 along b; 1.646 at θ = 33° from z and φ = 0° from x (x lies along a, and z is normal to a and b). A field E changes the refractive index n by −n³rE/2.", "The product n³r reaches 3.75 pm/V, for about the same light and field as r.", "The ratio of n³r to the clamped permittivity along the field reaches 0.51 pm/V, for light polarised along [101] and a field along b. There n is 1.646, the clamped permittivity is 6.84, and r is 0.78 pm/V, of which the electrons give +0.20 pm/V and the ions +0.58. The ions' largest parts come from the vibrations at 466 cm⁻¹ (+0.46 pm/V, with its kinetic energy 70% on O and 26% on Si) and 288 cm⁻¹ (−0.37 pm/V, with 59% on O and 31% on Ca).", "A proton lies in a short hydrogen bond, which harmonic vibrations describe poorly, so the ions' part is rough."]}, "run_times": {"this_property": ["r²SCAN DFPT Raman tensors and χ⁽²⁾ with their ground state (16 atoms, 3×3×3 k-mesh, 4×4×4 k-mesh for the density and further k-points of its own for the field's response): 48 s on 16 vCPUs (AMD EPYC).", "r²SCAN DFPT Γ-point phonons, permittivity and Born charges with their ground state (16 atoms, 48 k-points, further k-points of its own for the field's response): 29 s on 16 vCPUs (AMD EPYC).", "Together these used 21 vCPU-minutes."]}}